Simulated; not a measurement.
{"material": "amorphous Si₀.₆La₀.₄O₁.₈ on Si", "family": "amorphous insulators on silicon, germanium and other cubic channels", "design": {"channel": "Si", "host": "Si", "guest": "La", "share": 0.4, "nitrogen": 0}, "what": "one cell of amorphous Si₀.₆La₀.₄O₁.₈", "formula": "La16O72Si24", "method": "Quenched from the melt with the learned potential PET-MAD, which also gave the vibrations, and relaxed with its cell in r²SCAN (our DFT code). The gap with vibrations is from one snapshot, so its difference from the gap at rest is noisy. A gap is at Γ. It passes over one filled level for every 20 anions, and up to as many empty ones that are spread over fewer than ten atoms. The optical permittivity is from r²SCAN in VASP.", "check_against_measurements": {"summary": "This method failed its check, against internal photoemission from one group on 12 channels and photoemission from seven groups on silicon. Between channels, a change in the insulator's conduction edge over the channel's valence edge was 0.68 eV off (root mean square), where 0.5 was allowed and predicting no change gives 0.70. A change of insulator was 0.69 eV off for electrons, against 0.64, and 0.87 for holes, against 0.92. Without silica, both were about twice as far off as predicting no change. Against internal photoemission, the conduction edges of insulators other than silica lay 0.5 eV too low on silicon, on average, and 0.5 eV too high on germanium. Barriers for holes were 0.7 eV too high on average, and Al₂O₃'s and HfO₂'s on silicon 0.9 to 2.3 eV too high. Nine of the alloy channels weren't compared, SiGe among them. The channel's gap, which the barrier for electrons subtracts, is unchecked, as are the density, the permittivity and the bonds.", "properties": {}}, "caveats": ["By our own rule, a cell is partly crystallised if its cations' strongest Bragg peak is over half a perfect crystal's. Glassy ones have 0.15 to 0.4 of it, and some lie between.", "The hybrid's gaps of these glasses can miss those of real films by about 2 eV either way. Silica's is 9.9 eV against a measured 8.9 (Afanas'ev and Stesmans, 2000)."], "quench_ps": 14.4, "partly_crystallised": false, "density_g_cm3": 3.9, "optical_permittivity_zz": 2.882, "gap_ev": {"r2scan": 4.808, "hse06": 5.947, "dielectric_dependent_pbe0": 7.607, "dielectric_dependent_pbe0_with_vibrations": 7.479}, "cations": {"La": {"anions_around": 6.812, "median_bond_angstrom": 2.512}, "Si": {"anions_around": 4.0, "median_bond_angstrom": 1.629}}, "largest_force_left_ev_angstrom": 0.045, "structure_from_learned_potential": {"lattice_angstrom": [[11.961, 0.0, 0.0], [0.0, 11.961, 0.0], [0.0, 0.0, 11.961]], "sites_fractional": [["La", 0.1328, 0.0957, 0.2679], ["O", 0.906, 0.8343, 0.0532], ["Si", 0.1308, 0.5396, 0.0077], ["O", 0.4097, 0.9155, 0.47], ["Si", 0.8873, 0.038, 0.665], ["La", 0.5977, 0.7408, 0.2337], ["La", 0.9883, 0.3426, 0.5539], ["O", 0.0825, 0.4426, 0.4322], ["O", 0.3581, 0.6144, 0.4549], ["O", 0.5635, 0.1099, 0.7338], ["O", 0.6136, 0.2244, 0.5246], ["Si", 0.8546, 0.1313, 0.1848], ["Si", 0.5659, 0.1648, 0.8552], ["O", 0.8987, 0.7297, 0.7242], ["O", 0.5189, 0.4963, 0.5611], ["O", 0.058, 0.9511, 0.9544], ["O", 0.3494, 0.87, 0.0129], ["Si", 0.9862, 0.9432, 0.0678], ["O", 0.9107, 0.0121, 0.7966], ["La", 0.3254, 0.3376, 0.7531], ["O", 0.1647, 0.19, 0.0975], ["O", 0.4454, 0.095, 0.3572], ["La", 0.851, 0.9239, 0.3822], ["Si", 0.8037, 0.3785, 0.1625], ["O", 0.7523, 0.618, 0.6061], ["O", 0.4554, 0.6727, 0.9754], ["O", 0.6864, 0.167, 0.9202], ["O", 0.9073, 0.057, 0.0752], ["O", 0.3968, 0.4954, 0.8631], ["O", 0.5193, 0.2961, 0.8474], ["Si", 0.2157, 0.3025, 0.044], ["Si", 0.4085, 0.5679, 0.5796], ["O", 0.1302, 0.9758, 0.7675], ["O", 0.3066, 0.4906, 0.6226], ["O", 0.7616, 0.5807, 0.8304], ["Si", 0.9536, 0.7936, 0.6165], ["La", 0.2646, 0.3681, 0.4494], ["O", 0.0786, 0.9299, 0.1639], ["Si", 0.8293, 0.6102, 0.7186], ["O", 0.0842, 0.8035, 0.6079], ["O", 0.5719, 0.8461, 0.0331], ["O", 0.758, 0.0656, 0.4588], ["Si", 0.8328, 0.7871, 0.1592], ["La", 0.5837, 0.4557, 0.9314], ["O", 0.7512, 0.4059, 0.0365], ["O", 0.9271, 0.3979, 0.8777], ["La", 0.8665, 0.2242, 0.9294], ["Si", 0.2456, 0.9922, 0.7026], ["Si", 0.4126, 0.9585, 0.3426], ["Si", 0.3767, 0.7706, 0.7435], ["O", 0.4868, 0.0925, 0.9417], ["La", 0.2234, 0.7759, 0.165], ["O", 0.8171, 0.5498, 0.4124], ["O", 0.8835, 0.9157, 0.6038], ["Si", 0.351, 0.6088, 0.9143], ["Si", 0.4161, 0.5953, 0.3319], ["La", 0.9995, 0.5838, 0.3105], ["O", 0.4227, 0.6884, 0.647], ["Si", 0.0374, 0.0312, 0.8472], ["O", 0.7129, 0.7543, 0.416], ["O", 0.4677, 0.8287, 0.8259], ["O", 0.0451, 0.1591, 0.8766], ["O", 0.1119, 0.1988, 0.4653], ["O", 0.5075, 0.9124, 0.2594], ["O", 0.3238, 0.0808, 0.762], ["O", 0.934, 0.5176, 0.6992], ["O", 0.3468, 0.2569, 0.5788], ["O", 0.5489, 0.5756, 0.337], ["O", 0.0654, 0.9798, 0.4335], ["O", 0.4777, 0.2962, 0.2559], ["O", 0.256, 0.5924, 0.0108], ["O", 0.8994, 0.474, 0.1745], ["O", 0.7207, 0.3663, 0.2635], ["O", 0.916, 0.7576, 0.2605], ["Si", 0.0166, 0.4564, 0.7957], ["O", 0.2794, 0.2246, 0.311], ["O", 0.2144, 0.0317, 0.5754], ["Si", 0.7396, 0.1766, 0.5317], ["Si", 0.0954, 0.0772, 0.5217], ["O", 0.2968, 0.6943, 0.8234], ["O", 0.7248, 0.1152, 0.1963], ["O", 0.3973, 0.1138, 0.1482], ["O", 0.3181, 0.3525, 0.1166], ["O", 0.7481, 0.882, 0.2061], ["O", 0.1537, 0.7136, 0.3267], ["O", 0.2832, 0.9378, 0.2962], ["O", 0.1004, 0.3807, 0.725], ["O", 0.9329, 0.0963, 0.2864], ["O", 0.5083, 0.464, 0.1046], ["O", 0.391, 0.699, 0.2503], ["La", 0.2242, 0.818, 0.4719], ["Si", 0.4632, 0.8124, 0.9642], ["O", 0.7894, 0.1303, 0.6572], ["O", 0.0734, 0.5514, 0.8816], ["O", 0.8764, 0.2593, 0.136], ["O", 0.8134, 0.2889, 0.5037], ["La", 0.6524, 0.4168, 0.4326], ["O", 0.7602, 0.6813, 0.1156], ["La", 0.8722, 0.5696, 0.0008], ["La", 0.5869, 0.0284, 0.1067], ["Si", 0.7879, 0.6632, 0.4793], ["La", 0.4646, 0.1044, 0.5774], ["O", 0.2676, 0.2651, 0.9256], ["O", 0.91, 0.7298, 0.5016], ["O", 0.3618, 0.4772, 0.284], ["O", 0.128, 0.4072, 0.0346], ["La", 0.3008, 0.0707, 0.9701], ["O", 0.063, 0.6157, 0.0948], ["O", 0.3047, 0.8696, 0.6829], ["Si", 0.3983, 0.1836, 0.2629], ["Si", 0.4231, 0.4011, 0.1836], ["O", 0.9983, 0.1027, 0.6151]]}, "structure_after_r2scan": {"lattice_angstrom": [[11.903, 0.418, -0.411], [0.418, 11.74, -0.272], [-0.411, -0.272, 12.369]], "sites_fractional": [["La", 0.123, 0.0978, 0.2593], ["O", 0.8922, 0.8309, 0.0531], ["Si", 0.1173, 0.5404, 0.9969], ["O", 0.416, 0.926, 0.4706], ["Si", 0.8985, 0.0429, 0.65], ["La", 0.6013, 0.7268, 0.2386], ["La", 0.9663, 0.3777, 0.5294], ["O", 0.0848, 0.4539, 0.4249], ["O", 0.3718, 0.643, 0.4791], ["O", 0.5718, 0.0563, 0.7418], ["O", 0.6058, 0.2228, 0.5185], ["Si", 0.8484, 0.1324, 0.162], ["Si", 0.5667, 0.1385, 0.8472], ["O", 0.9417, 0.7409, 0.7074], ["O", 0.5237, 0.484, 0.547], ["O", 0.0287, 0.9132, 0.9311], ["O", 0.3478, 0.8898, 0.0258], ["Si", 0.9784, 0.9315, 0.0488], ["O", 0.9171, 0.0309, 0.7799], ["La", 0.3106, 0.3404, 0.7589], ["O", 0.1675, 0.1951, 0.0985], ["O", 0.4522, 0.0977, 0.3609], ["La", 0.8668, 0.9249, 0.3753], ["Si", 0.81, 0.3857, 0.1546], ["O", 0.7614, 0.664, 0.6048], ["O", 0.4271, 0.676, 0.0101], ["O", 0.6854, 0.1932, 0.8961], ["O", 0.9023, 0.055, 0.0559], ["O", 0.4172, 0.4824, 0.8836], ["O", 0.4879, 0.258, 0.8204], ["Si", 0.2091, 0.3129, 0.0598], ["Si", 0.4213, 0.5645, 0.5881], ["O", 0.133, 0.9522, 0.7648], ["O", 0.3195, 0.4913, 0.6207], ["O", 0.7954, 0.642, 0.8249], ["Si", 0.9801, 0.7906, 0.5974], ["La", 0.2628, 0.3625, 0.4615], ["O", 0.0836, 0.9295, 0.1382], ["Si", 0.8477, 0.6458, 0.7116], ["O", 0.1087, 0.7972, 0.5812], ["O", 0.5685, 0.8307, 0.0545], ["O", 0.7433, 0.0615, 0.4292], ["Si", 0.8288, 0.7926, 0.1572], ["La", 0.5512, 0.3554, 0.9858], ["O", 0.7488, 0.4059, 0.0298], ["O", 0.9142, 0.3915, 0.8529], ["La", 0.874, 0.2236, 0.9217], ["Si", 0.246, 0.9824, 0.7097], ["Si", 0.4166, 0.9615, 0.3464], ["Si", 0.385, 0.7557, 0.7589], ["O", 0.5097, 0.0931, 0.9542], ["La", 0.2308, 0.7751, 0.1599], ["O", 0.8239, 0.5259, 0.4433], ["O", 0.9055, 0.9177, 0.5865], ["Si", 0.3522, 0.5981, 0.9239], ["Si", 0.4172, 0.6141, 0.3577], ["La", 0.0199, 0.59, 0.2934], ["O", 0.4503, 0.6683, 0.677], ["Si", 0.0422, 0.0094, 0.8448], ["O", 0.7275, 0.7408, 0.3966], ["O", 0.4657, 0.8135, 0.8539], ["O", 0.0699, 0.1297, 0.8986], ["O", 0.1112, 0.2132, 0.4745], ["O", 0.512, 0.9061, 0.2709], ["O", 0.3114, 0.0769, 0.7789], ["O", 0.925, 0.5224, 0.6888], ["O", 0.3401, 0.2487, 0.5951], ["O", 0.5487, 0.5783, 0.3483], ["O", 0.0744, 0.9949, 0.425], ["O", 0.4531, 0.3111, 0.292], ["O", 0.2452, 0.5768, 0.9944], ["O", 0.9036, 0.4787, 0.1703], ["O", 0.7231, 0.3816, 0.2449], ["O", 0.9227, 0.7659, 0.2543], ["Si", 0.0026, 0.4537, 0.7862], ["O", 0.2679, 0.2162, 0.3172], ["O", 0.2134, 0.028, 0.5869], ["Si", 0.7337, 0.1699, 0.5117], ["Si", 0.0999, 0.0895, 0.5218], ["O", 0.3035, 0.68, 0.825], ["O", 0.7157, 0.1405, 0.1514], ["O", 0.4054, 0.1364, 0.1543], ["O", 0.2714, 0.38, 0.1625], ["O", 0.7448, 0.8926, 0.2072], ["O", 0.1607, 0.7219, 0.3118], ["O", 0.2863, 0.9506, 0.2922], ["O", 0.0946, 0.3784, 0.7206], ["O", 0.92, 0.085, 0.2661], ["O", 0.4735, 0.4526, 0.1322], ["O", 0.3897, 0.7196, 0.2802], ["La", 0.238, 0.8278, 0.4606], ["Si", 0.4546, 0.8085, 0.985], ["O", 0.7844, 0.1212, 0.6309], ["O", 0.0501, 0.552, 0.8765], ["O", 0.8862, 0.2599, 0.1315], ["O", 0.8071, 0.277, 0.4856], ["La", 0.6461, 0.4058, 0.4158], ["O", 0.7598, 0.6827, 0.12], ["La", 0.8531, 0.5726, 0.9881], ["La", 0.5816, 0.0166, 0.129], ["Si", 0.7998, 0.6595, 0.4794], ["La", 0.4755, 0.1014, 0.5853], ["O", 0.2933, 0.2877, 0.9622], ["O", 0.9262, 0.7179, 0.4903], ["O", 0.3461, 0.5042, 0.3134], ["O", 0.108, 0.4063, 0.02], ["La", 0.303, 0.0843, 0.972], ["O", 0.0589, 0.623, 0.086], ["O", 0.3188, 0.8591, 0.6898], ["Si", 0.3918, 0.1881, 0.275], ["Si", 0.3913, 0.4154, 0.2162], ["O", 0.0008, 0.1103, 0.6075]]}, "run_times": ["r²SCAN and HSE06 on the channel's crystal in our DFT code (8 atoms): 26 s on 16 vCPUs (Intel Xeon).", "melt, quench and vibrations of the glass with PET-MAD, 6 runs (112 atoms): 1,949 to 2,708 s each on 4 vCPUs (AMD EPYC).", "r²SCAN relaxation of the glass in our DFT code, 6 runs (112 atoms): 209 to 543 s each on 16 vCPUs (AMD EPYC).", "levels of the glass in our DFT code, once with HSE06 and twice with dielectric-dependent PBE0, 6 runs (112 atoms): 307 to 638 s each on 16 vCPUs (AMD EPYC).", "melt and quench of the insulator on the channel with PET-MAD, 10 runs (216 atoms): 477 to 1,360 s each on 16 vCPUs (AMD EPYC, Intel Xeon).", "r²SCAN relaxation of the stack in our DFT code, 10 runs (216 atoms): 111 to 256 s each on 16 vCPUs (AMD EPYC, Intel Xeon)."]}